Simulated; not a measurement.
{"material": "amorphous Sc₂O₃", "defect": "F in place of O", "method": "These results are calculated by density functional theory, in the hybrid HSE06 unless a key names another functional. The film is modelled by 6 periodic cells, with no surface, which were chosen from 11 for a low energy and a wide gap. First the learned potential PET-MAD-S 1.6 quenched them from the melt at about 300 K/ps, with springs to keep hot anions from pairing. r²SCAN then aged each by keeping whichever of over 100 local disturbances lowered it, and r²SCAN+rVV10 relaxed it to zero stress. Plain r²SCAN then relaxed its atoms once more. Each site is a random O atom of a cell. The film only relaxes about the defect, and isn't melted or annealed with it, so an impurity that was there during growth may be bonded otherwise. Our plane-wave PAW DFT code relaxed each charge at fixed volume and spin, first in r²SCAN (500 eV) from distorted starts and from the neighbouring charges' structures, and then in HSE06 (450 eV) from the best of those, at Γ. Spin–orbit coupling and zero-point motion are left out. Charged cells have Kumagai and Oba's correction, and vertical levels that of Gake et al., both in our own code, with the film's dielectric constants from perturbation theory in r²SCAN, at Γ in one to three of its cells.", "known_error": "In our tests, mostly on vacancies, H and main-group guests in oxides and nitrides, a site's thermodynamic level in HSE06 moved by 0.05 eV in VASP at the same structures (root mean square), by 0.2 in a cell four times as large, and by 0.2 with 60% more starts, which moved a mean of six sites by 0.1. Most hardly moved, and a few by 1 eV or more. Those starts moved HSE06's vertical levels by 0.4 eV, and formation energies in both HSE06 and r²SCAN by 0.2, apart from two sites in Si₃N₄. Where we compared them, HSE06's gaps of such cells lay from about 1.5 eV under measured ones (SiO₂ and AlN) to about 1 over (Nb₂O₅), so whether a level near an edge is in a real film's gap isn't settled.", "check_against_measurements": "In HSE06, eleven vertical levels in amorphous oxides were 0.9 eV from measured absorption, photoemission and detrapping energies (root mean square), which misses our bar of 0.6, though an absorption also has the attraction that these leave out. The error in a change was 1.2 eV, against 2.1 for predicting none. HSE06's thermodynamic levels in two silicate glasses failed against redox potentials in melts: under 80% of pairs were in order, and changes were worse than predicting none. A melt compensates each charge and these cells don't, and the errors follow the defect's charge, by about 1 eV for each unit.", "definitions": "A level is the Fermi level at which two relaxed charges are equal in energy, whatever barrier lies between them. A vertical level keeps the atoms of its first charge, and has no attraction between electron and hole. Each method's edges are its own highest filled and lowest empty levels of the same cell with nothing added. They can be tail states, and they and the film's own traps can lie on the miscoordinated atoms that a fast quench leaves. U is the level at which a charge gains an electron less that at which it loses one. It is given only at sites where every carrier is on or beside the defect, so its mean needn't be the difference of the mean levels. A carrier counts as spread if under about half of it lies in a sphere of 15 atoms' volume. So small a cell can't hold a shallow, hydrogen-like state. A state with no unpaired electron is spin-restricted. Each method has its own state of each charge, which is the lowest that it found, except that one with a spread carrier has to be 0.7 eV lower to count, and one with a carrier trapped elsewhere 0.5 eV. Charges that weren't tried can be lower, as the film itself can trap further carriers. A bond is any contact within 0.45 Å of the covalent radii's sum that no third atom bridges at over 80°. Formation energies have the Fermi level at the method's own valence edge, and exchange atoms with F₂ molecules and O₂ molecules. They leave out what the glass itself gained, where undoing the defect shows a gain.", "charges_tried": ["+1", "0", "−1"], "sites": 6, "levels": [{"charges": "+1/0", "above_valence_edge_in_hse06_ev": {"mean": 4.85, "standard_deviation": 0.26, "sites": 6}, "below_conduction_edge_in_hse06_ev": {"mean": 0.64, "standard_deviation": 0.27, "sites": 6}, "above_valence_edge_by_site_in_hse06_ev": [4.63, 4.93, 4.64, 5.31, 4.86, 4.72], "above_valence_edge_where_all_carriers_are_on_or_beside_the_defect_in_hse06_ev": {"mean": 4.97, "standard_deviation": 0.48, "sites": 2}, "above_valence_edge_in_r2scan_ev": {"mean": 3.91, "standard_deviation": 0.17, "sites": 6}, "notes_on_hse06": ["At 4 of the 6 sites a carrier lies mainly on the film's atoms beyond the defect's first neighbours at charge 0, in a trap that the film has anyway or that the defect made.", "At 2 of the 6 sites the spin changes on the atoms beside the F, and hardly on the F itself."]}, {"charges": "0/−1", "above_valence_edge_in_hse06_ev": {"mean": 4.89, "standard_deviation": 0.12, "sites": 6}, "below_conduction_edge_in_hse06_ev": {"mean": 0.59, "standard_deviation": 0.12, "sites": 6}, "above_valence_edge_by_site_in_hse06_ev": [4.87, 5.09, 4.78, 4.77, 4.91, 4.93], "above_valence_edge_in_r2scan_ev": {"mean": 4.09, "standard_deviation": 0.16, "sites": 5}, "notes_on_hse06": ["At 4 of the 6 sites a carrier lies mainly on the film's atoms beyond the defect's first neighbours at charge 0 and −1, in a trap that the film has anyway or that the defect made.", "At 2 of the 6 sites a carrier lies mainly on the film's atoms beyond the defect's first neighbours at charge −1, in a trap that the film has anyway or that the defect made."]}, {"charges": "+1/−1", "above_valence_edge_in_hse06_ev": {"mean": 4.87, "standard_deviation": 0.13, "sites": 6}, "below_conduction_edge_in_hse06_ev": {"mean": 0.62, "standard_deviation": 0.15, "sites": 6}, "above_valence_edge_by_site_in_hse06_ev": [4.75, 5.01, 4.71, 5.04, 4.89, 4.82], "above_valence_edge_in_r2scan_ev": {"mean": 4.0, "standard_deviation": 0.17, "sites": 5}, "notes_on_hse06": ["At all 6 sites a carrier lies mainly on the film's atoms beyond the defect's first neighbours at charge −1, in a trap that the film has anyway or that the defect made."]}], "vertical_levels": [{"from_charge": "0", "to_charge": "+1", "above_valence_edge_in_hse06_ev": {"mean": 3.76, "standard_deviation": 0.7, "sites": 2}, "below_conduction_edge_in_hse06_ev": {"mean": 1.79, "standard_deviation": 0.76, "sites": 2}, "above_valence_edge_by_site_in_hse06_ev": [3.27, null, null, 4.26, null, null], "notes_on_hse06": ["At 4 of the 6 sites there is no value, as a carrier lay away from the defect, the orbital nearest the gap wasn't the defect's, the changed state wasn't found on it, or a calculation failed. The mean leaves such sites out."]}], "states_in_hse06": [{"charge": "+1", "sites_where_it_is_the_lowest_of_the_charges_tried_somewhere_in_the_gap": 6, "sites_by_unpaired_electrons": {"0": 6}, "bonds_of_the_added_F": {"Sc": {"mean_number": 3.8, "mean_length_angstrom": 2.27}}, "formation_energy_in_hse06_ev": {"mean": -3.73, "standard_deviation": 0.26, "sites": 6}, "formation_energy_in_r2scan_ev": {"mean": -2.92, "standard_deviation": 0.27, "sites": 6}}, {"charge": "0", "sites_by_where_its_carriers_lie": {"some trapped elsewhere in the film": 4, "on or beside the defect": 2}, "sites_where_it_is_the_lowest_of_the_charges_tried_somewhere_in_the_gap": 5, "sites_by_unpaired_electrons": {"1": 6}, "sites_by_element_with_most_spin": {"Sc": 6}, "the_guests_spin_and_bonds_are_of": "the 2 of these sites with no carrier elsewhere", "spin_on_the_added_F_where_the_state_has_unpaired_electrons": {"mean": 0.07, "standard_deviation": 0.07, "sites": 2}, "bonds_of_the_added_F": {"Sc": {"mean_number": 4.0, "mean_length_angstrom": 2.3}}, "formation_energy_in_hse06_ev": {"mean": 1.11, "standard_deviation": 0.26, "sites": 6}, "formation_energy_in_r2scan_ev": {"mean": 0.99, "standard_deviation": 0.28, "sites": 6}}, {"charge": "−1", "sites_by_where_its_carriers_lie": {"some trapped elsewhere in the film": 6}, "sites_where_it_is_the_lowest_of_the_charges_tried_somewhere_in_the_gap": 6, "sites_by_unpaired_electrons": {"0": 4, "2": 2}, "sites_by_element_with_most_spin": {"Sc": 2}, "spin_on_the_added_F_where_the_state_has_unpaired_electrons": {"mean": 0.0, "standard_deviation": 0.0, "sites": 2}, "bonds_of_the_added_F": {"Sc": {"mean_number": 3.5, "mean_length_angstrom": 2.24}}, "formation_energy_in_hse06_ev": {"mean": 6.0, "standard_deviation": 0.29, "sites": 6}, "formation_energy_in_r2scan_ev": {"mean": 5.07, "standard_deviation": 0.4, "sites": 5}}], "film": {"cells": 6, "atoms_in_a_cell": {"O": 63, "Sc": 42}, "atoms_of_all_its_cells_by_number_of_bonds_in_r2scan": {"O": {"3": 54, "4": 289, "5": 35}, "Sc": {"5": 50, "6": 171, "7": 31}}, "density_in_r2scan_rvv10_g_per_cm3": 3.82, "static_dielectric_constant_in_r2scan": 20.23, "electronic_dielectric_constant_in_r2scan": 4.37, "gap_in_hse06_ev": 5.48, "gap_in_r2scan_ev": 4.2, "cells_found_to_trap_one_hole_stably_with_nothing_added_in_hse06": "6 of 6", "level_of_that_hole_above_valence_edge_in_hse06_ev": {"mean": 0.9, "standard_deviation": 0.07, "sites": 6}, "cells_found_to_trap_one_electron_stably_with_nothing_added_in_hse06": "6 of 6", "level_of_that_electron_above_valence_edge_in_hse06_ev": {"mean": 4.99, "standard_deviation": 0.14, "sites": 6}}, "run_times": ["a batch of r²SCAN relaxations in our DFT code, 82 runs (105 atoms): 13 to 562 s each on 16 vCPUs (AMD EPYC, Intel Xeon).", "a batch of HSE06 relaxations in our DFT code, 41 runs (2 to 105 atoms): 12 to 979 s each on 16 vCPUs (AMD EPYC).", "a batch of HSE06 single points in our DFT code, 2 runs (105 atoms): 34 to 40 s each on 16 vCPUs (AMD EPYC)."]}